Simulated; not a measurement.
{"material": "amorphous Sn₇₄In₁₉Si₇ oxide", "family": "amorphous oxide semiconductors", "design": {"base": "Sn", "second": "In", "second_percent": 19, "third": "Si", "third_percent": 7, "fourth": null, "fourth_percent": 0}, "nominal_atomic_percent": {"In": 6.54, "O": 65.58, "Si": 2.41, "Sn": 25.47}, "method": "The learned potential PET-MAD-S 1.6 cooled 6 melts of about 99 atoms (starting temperature 3100 to 3700 K) at 69 to 82 K/ps, with its pressure corrected to DFT's, to 45% of their starting temperature, and then to 300 K in a few ps. r²SCAN+rVV10 then relaxed each glass's atoms and volume at 0 K. Springs kept the hot anions from pairing. So fast a quench leaves more disorder than a real glass has, and the composition may really crystallise or unmix. VASP then calculated the cells in r²SCAN+rVV10 at one k-point, without spin. A cell counts as relaxed if no force is over 0.15 eV/Å. A learned potential proposes how the ions follow a strain or a field, and directions in which it slides are pinned. That can leave one cell's modulus a fifth too high. The moduli are Voigt's averages, an upper bound. Neighbours are counted within 1.32 times the cation's usual distance to its three nearest anions, and their means are over the cations. The mean bond length averages each kind of bond's median. The formation energy is from the elements' crystals and molecules, whose runs had their own cutoff and k-meshes, with no correction. The electrons' responses are plain r²SCAN's. ε∞ is from our DFT code, by perturbation theory on a 3×3×3 mesh, with the cells as VASP had relaxed them. The ions' part of κ is VASP's, with Born charges from a finite field at one k-point. The spectrum is VASP's, of independent electrons on a 3×3×3 mesh, with the empty bands raised by HSE06's shift. Tauc's line is fitted where α is 30,000 to 200,000 per cm, and no gap is given where it ends well below the cells' lowest transitions. The index is at 633 nm, from our DFT code's ε∞, with that spectrum's dispersion.", "check_against_measurements": {"summary": "Against measurements on dense films and bulk glasses of oxides and oxynitrides, this method's mean error, and its root-mean-square error in a change, were: density 1% low and 5% (45 cases); Young's modulus 18% low and 21% (29 cases); index 1% high and 3% (34 cases); dielectric constant κ 3% low and 37% (76 cases); Tauc gap 13% low and 23% (31 cases, and 1 with no value). Over amorphous materials of all sorts, they were 1% high and 2% for 50 bond lengths, and 1% high and 13% for 53 coordination numbers. No formation energy or thermal conductivity was compared. Those cases had ε∞ from VASP's finite field at one k-point, so the index and κ with our DFT code's ε∞ haven't been compared with measurements.", "properties": {"density": {"bar": "met", "least_change_taken_as_resolved": "12%"}, "Young's modulus": {"bar": "missed, with an error in a change of 21% (23% among films), against a bar of 11% and 64% for predicting no change", "least_change_taken_as_resolved": "26%"}, "refractive index": {"bar": "missed, with an error in a change of 4.1% among films, against a bar of 3.5% and 19% for predicting no change", "least_change_taken_as_resolved": "7%"}, "dielectric constant κ": {"bar": "missed, with an error in a change of 37% (45% among films), against a bar of 15% and 90% for predicting no change", "least_change_taken_as_resolved": "57%"}, "mean bond length": {"bar": "missed, with an error in a change of 2.7% among films, against a bar of 2% and 22% for predicting no change", "least_change_taken_as_resolved": "4%"}, "mean coordination number": {"bar": "missed, with an error in a change of 13% (15% among films), against a bar of 10% and 69% for predicting no change", "least_change_taken_as_resolved": "17%"}}}, "density_g_per_cm3": {"mean": 6.32, "standard_error": 0.039, "cells": 6}, "youngs_modulus_gpa": {"mean": 117.596, "standard_error": 2.955, "cells": 6}, "refractive_index": {"mean": 2.108, "standard_error": 0.009, "cells": 4}, "static_dielectric_constant": {"mean": 14.252, "standard_error": 0.483, "cells": 4}, "mean_coordination": {"mean": 5.678, "standard_error": 0.006, "cells": 6}, "mean_bond_length_angstrom": {"mean": 2.056, "standard_error": 0.002, "cells": 6}, "formation_energy_ev_per_atom": {"mean": -1.827, "standard_error": 0.011, "cells": 6}, "reuss_lower_bound_on_youngs_modulus_gpa": 109.11, "neighbours": {"In": {"O": {"number": 5.605, "median_distance_angstrom": 2.146}}, "O": {"In": {"number": 0.545, "median_distance_angstrom": 2.146}, "Si": {"number": 0.161, "median_distance_angstrom": 1.642}, "Sn": {"number": 2.271, "median_distance_angstrom": 2.064}}, "Si": {"O": {"number": 4.2, "median_distance_angstrom": 1.642}}, "Sn": {"O": {"number": 5.842, "median_distance_angstrom": 2.064}}}, "notes_on_the_results": {"remarks": ["HSE06's highest filled and lowest empty levels at Γ, which may be a defect's, lie 2.33, 2.26, 2.39, 2.09 eV apart in the cells. It puts the six levels on each side of the gap 1.13 eV further apart, on average, than r²SCAN does.", "No Tauc gap is given, since the fitted line ends below the cells' lowest transitions.", "The cells' own indices are 2.092, 2.132, 2.100, 2.108, and those cells' mean density is 6.362 g/cm³."]}, "run_times": ["r²SCAN response to a field in our DFT code, 4 runs (96 to 104 atoms): 26 to 34 s each on one H100."]}